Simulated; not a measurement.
{"formula": "NaBa3TaO6", "space_group": "R-3c", "property": "elastic stiffness", "method": {"name": "r²SCAN, from the stresses under strains of about 1% with the atoms relaxed, at 0 K", "program": "dft", "known_error": "In our tests of r²SCAN on semiconductors and insulators without moments, the bulk modulus was typically 6% from the measured one (167 crystals), and the shear modulus 4%, mostly too high (57)."}, "notes": ["The constants are the independent ones, in Voigt's notation, with x along a and y in the plane of a and b.", "The first three moduli are a polycrystal's, as Hill's means of Reuss's and Voigt's bounds, and they give the sound speeds and the Debye temperature. The hydrostatic bulk modulus is a single crystal's, in the limit of zero pressure. The minimum conductivity is Cahill's estimate of what vibrations alone would carry in the same solid fully disordered, at high temperature, and isn't the crystal's.", "An elastically stable crystal can still have unstable vibrations.", "The values leave out spin–orbit coupling.", "The remaining notes are on the crystal's structure and ground state.", "In a wide-gap oxide of Ti, V, Nb, Ta, Mo or W, the gap in r²SCAN is typically 0 to 15% below the measured edge of absorption, by our tests."], "structure": {"cell": {"a": 10.296, "c": 11.936}, "sites": [["Na", "6a", 0, 0, 0.25], ["Ba", "18e", 0.3513, 0, 0.25], ["Ta", "6b", 0, 0, 0], ["O", "36f", 0.0202, 0.1683, 0.4021]], "relaxed_in": "r²SCAN", "starting_structure": "a calculated one from the Materials Project"}, "values": {"bulk_modulus_GPa": 93.2, "shear_modulus_GPa": 43.5, "young_modulus_GPa": 113, "poisson_ratio": 0.3, "elastically_stable": true, "elastic_constants_GPa": {"C11": 161, "C12": 78.6, "C13": 50.8, "C33": 159, "C44": 39.8, "C14": -3.5}, "density_g_per_cm3": 6.47, "hydrostatic_bulk_modulus_GPa": 92.9, "bulk_modulus_bounds_GPa": [92.9, 93.5], "shear_modulus_bounds_GPa": [42.9, 44.2], "universal_anisotropy_index": 0.16, "bulk_over_shear_modulus": 2.14, "young_moduli_along_x_y_z_GPa": [117, 117, 137], "linear_compressibilities_along_x_y_z_per_TPa": [3.28, 3.28, 4.2], "longitudinal_sound_speed_km_per_s": 4.83, "transverse_sound_speed_km_per_s": 2.59, "mean_sound_speed_km_per_s": 2.9, "debye_temperature_K": 338, "minimum_lattice_thermal_conductivity_W_per_m_K": 0.86}, "ground_state": {"method": "r²SCAN", "program": "dft", "energy_above_hull_meV_per_atom": 0, "magnetic_order": "none"}, "run_times": {"this_property": ["r²SCAN relaxation in a fixed cell for the elastic constants, 5 runs (22 atoms, 54 k-points): from 10 s (1 step) to 24 s (5 steps) on 16 vCPUs (AMD EPYC), summing to 87 s."]}}